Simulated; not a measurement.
{"formula": "Bi3SCl7", "space_group": "P3m1", "property": "effective masses", "method": {"name": "r²SCAN+rVV10 without spin–orbit coupling or phonons, as the bare bands' conductivity masses, averaged over each edge's carriers at 300 K", "program": "The DFT code and BoltzTraP2 26.3.1"}, "notes": ["A carrier's mass is the harmonic mean over directions.", "The distance to the next band is the least at one k-point, among the states within 0.1 eV of the edge.", "Spin–orbit coupling on its heavy atoms can change the masses markedly.", "The remaining notes are on the crystal's structure and ground state.", "Without spin–orbit coupling, the gap in r²SCAN+rVV10 of a compound of Pb, Bi or Po can be far wider than the real one, as it is in PbTe and Bi₂Te₃.", "With spin–orbit coupling a gap in r²SCAN+rVV10 is usually too narrow, so it needn't be nearer the real one than the gap without."], "caution": "Some of these results are doubtful; see the notes after them.", "structure": {"cell": {"a": 7.978, "c": 5.975}, "sites": [["Bi", "3d", 0.1621, 0.8379, 0], ["S", "1a", 0, 0, 0.2503], ["Cl", "1b", "1/3", "2/3", 0.7167], ["Cl", "3d", 0.4981, 0.5019, 0.2451], ["Cl", "3d", 0.8371, 0.1629, 0.7396]], "relaxed_in": "r²SCAN+rVV10", "starting_structure": "a calculated one from the Alexandria database"}, "values": {"electron_mass_mₑ": 0.59, "electron_masses_by_direction_mₑ": {"in the ab plane": 0.4, "along c": 7.8}, "electron_density_of_states_mass_mₑ": 0.97, "effective_density_of_conduction_states_at_300_K_per_cm3": 2.4e+19, "conduction_bottom_at": "A", "distance_to_the_next_conduction_band_eV": 0.58, "hole_mass_mₑ": 4.7, "hole_masses_by_direction_mₑ": {"in the ab plane": 3.3, "along c": 36}, "hole_density_of_states_mass_mₑ": 11, "effective_density_of_valence_states_at_300_K_per_cm3": 8.8e+20, "valence_top_at": "K", "distance_to_the_next_valence_band_eV": 0.04}, "ground_state": {"method": "r²SCAN+rVV10", "program": "dft", "energy_above_hull_meV_per_atom": 43, "magnetic_order": "none"}, "notes_on_the_results": {"on_the_method": {"known_error": "We have no test on bands as narrow as its holes', whose masses depend strongly on the functional, and whose real carriers often hop as small polarons."}}, "run_times": {"this_property": ["r²SCAN+rVV10 single point with band energies, 2 runs (11 atoms, 36 k-points): 7 s (bands at 1 k-point) and 28 s (bands at 27 k-points) on 4 vCPUs.", "r²SCAN+rVV10 single point with band energies, 4 runs (11 atoms, 36 k-points): from 10 s (bands at 133 k-points) to 31 s (bands at 320 k-points) on 16 vCPUs (AMD EPYC), summing to 79 s.", "BoltzTraP2, band interpolation and Boltzmann transport (11 atoms, 4 bands, 296 irreducible k-points): 4 s on 4 vCPUs (AMD EPYC).", "Together these used 24 vCPU-minutes."]}}